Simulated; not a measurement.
{"formula": "Cd(CH4N2S)2(SCN)2", "space_group": "P-1", "property": "Seebeck coefficient against doping and temperature", "of": {"carriers": "electrons"}, "method": {"name": "Boltzmann equation at a constant relaxation time, on r²SCAN's bands with spin–orbit coupling and without rVV10", "program": "The DFT code and BoltzTraP2 26.3.1", "known_error": "In our only tests with gaps over 1 eV in r²SCAN, on three oxides and TiCoSb, whose gaps reach 2.2 eV, it fell short of all 14 measured coefficients, typically by a third. Our checks add no k-points between the lines that a note describes, so a value can occasionally be off by several times what they show, above all where many bands cross near an edge, as in a supercell."}, "notes": ["Each mass is that of one parabolic band with as many electrons and the same conductivity or Seebeck coefficient.", "The values without an axis are for grains of all orientations side by side. In so low a symmetry the axes are the conductivity's principal ones, which are found anew at each doping and temperature.", "While one sign of carrier conducts, the coefficient depends on how the relaxation time changes with energy, and not on its length. The second set of values has scattering in proportion to the density of states, which in doped crystals missed measurements by more, nearly always falling short, and sometimes had the wrong sign.", "The highest power factor is sought among the dopings of 10¹⁷ to 10²¹ per cm³ that give the coefficient the carriers' own sign, and leave the Fermi level within 0.5 eV of the gap.", "Doping only moves the Fermi level in the static crystal's bands, which is crude at 10²¹ per cm³. Phonon drag and polarons are left out, and whether the crystal can be so doped or so heated isn't calculated.", "The remaining notes are on the crystal's structure and ground state.", "The gap in r²SCAN+rVV10 is typically 20 to 30% too narrow, by our tests."], "structure": {"cell": {"a": 3.998, "b": 7.496, "c": 10.043, "alpha": 84.97, "beta": 80.49, "gamma": 77.17}, "sites": [["Cd", "1a", 0, 0, 0], ["C", "2i", 0.1022, 0.8257, 0.3099], ["C", "2i", 0.2326, 0.3107, 0.1927], ["N", "2i", 0.0348, 0.0872, 0.7773], ["N", "2i", 0.0279, 0.5462, 0.7868], ["N", "2i", 0.364, 0.216, 0.2959], ["H", "2i", 0.1279, 0.5029, 0.6929], ["H", "2i", 0.1229, 0.4707, 0.8665], ["H", "2i", 0.2489, 0.2432, 0.3921], ["H", "2i", 0.4409, 0.8965, 0.72], ["S", "2i", 0.2825, 0.7063, 0.431], ["S", "2i", 0.3946, 0.2527, 0.0272]], "relaxed_in": "r²SCAN+rVV10", "starting_structure": "a measured one from the Crystallography Open Database"}, "values": {"net_doping_per_cm3": [1e+18, 1e+19, 1e+20, 1e+21], "seebeck_coefficient_microvolt_per_K": {"300 K": [-647, -450, -262, -108], "600 K": [-736, -538, -340, -147], "900 K": [-761, -562, -364, -162]}, "seebeck_coefficient_with_scattering_by_density_of_states_microvolt_per_K": {"300 K": [-550, -352, -165, -57], "600 K": [-677, -480, -286, -126], "900 K": [-736, -537, -341, -156]}, "seebeck_coefficient_by_axis_microvolt_per_K": {"best conducting": {"300 K": [-636, -439, -250, -89], "600 K": [-715, -517, -319, -130], "900 K": [-746, -548, -351, -167]}, "second": {"300 K": [-660, -463, -275, -120], "600 K": [-751, -552, -355, -155], "900 K": [-766, -568, -368, -146]}, "third": {"300 K": [-672, -476, -296, -167], "600 K": [-781, -583, -386, -188], "900 K": [-795, -597, -398, -193]}}, "conductivity_over_relaxation_time_1e18_per_ohm_m_s": {"300 K": [0.011, 0.11, 1.0, 7.8], "600 K": [0.0074, 0.074, 0.73, 6.2], "900 K": [0.0058, 0.058, 0.57, 5.1]}, "conductivity_over_relaxation_time_by_axis_1e18_per_ohm_m_s": {"best conducting": {"300 K": [0.019, 0.19, 1.8, 12], "600 K": [0.011, 0.11, 1.1, 8.7], "900 K": [0.008, 0.08, 0.79, 6.9]}, "second": {"300 K": [0.012, 0.12, 1.1, 9.1], "600 K": [0.0088, 0.087, 0.86, 7.7], "900 K": [0.0072, 0.072, 0.71, 6.2]}, "third": {"300 K": [0.0024, 0.023, 0.22, 2.1], "600 K": [0.0022, 0.022, 0.22, 2.2], "900 K": [0.0021, 0.021, 0.21, 2.0]}}, "fermi_level_above_the_conduction_band_bottom_eV": {"300 K": [-0.13, -0.07, 0.0, 0.08], "600 K": [-0.33, -0.21, -0.08, 0.05], "900 K": [-0.54, -0.36, -0.18, 0.02]}, "conductivity_mass_in_electron_masses": {"300 K": [2.5, 2.6, 2.7, 3.6], "600 K": [3.8, 3.8, 3.9, 4.5], "900 K": [4.9, 4.9, 4.9, 5.6]}, "seebeck_mass_in_electron_masses": {"300 K": [3.3, 3.3, 3.5, 4.0], "600 K": [3.3, 3.3, 3.3, 3.0], "900 K": [2.6, 2.6, 2.6, 2.3]}, "highest_power_factor_over_relaxation_time_1e10_W_per_m_K2_s": {"300 K": 10, "600 K": 14, "900 K": 14}, "doping_at_that_power_factor_per_cm3": {"300 K": 5e+20, "600 K": 6e+20, "900 K": 7e+20}, "seebeck_coefficient_at_that_power_factor_microvolt_per_K": {"300 K": -149, "600 K": -186, "900 K": -196}, "gap_of_these_bands_eV": 3.88}, "ground_state": {"method": "r²SCAN+rVV10", "program": "dft", "energy_above_hull_meV_per_atom": 86, "magnetic_order": "none"}, "notes_on_the_results": {"notes": ["The bands have a gap of 3.88 eV, against a gap of 3.88 eV without spin–orbit coupling.", "Within 0.3 eV of their bottom, the conduction bands have minima at the zone-boundary point k = (0.5, 0, 0.5) (one valley). Here k is in the reciprocal axes of the conventional cell. Valleys with a barrier of under 15 meV between them count as one. Where two bands cross, the interpolation can make the crossing look like a valley.", "The sums count the calculated bands' states within 1.2 eV of the band edges, with BoltzTraP2's limit on the Fermi function's argument (fd._FD_XMAX) set to 60. For the second set, our script finds the mean squared velocity at each energy in bins of 0.005 meV, on up to eight randomly shifted k-meshes.", "BoltzTraP2 interpolated the bands from 1,659 k-points that symmetry leaves distinct, and misses further points near the edges by about 1 meV. The crystal's lattice planes lie up to 9.9 Å apart, so each k-point near a band edge was put on a line of 16 across the zone, at right angles to those planes. As a check, the sums were repeated with lines of half as many, and with a Fourier series that is smoother from one line to the next, each time with other random shifts. That changes the given tables of Seebeck coefficients and conductivities by 1% or less, with a coefficient's size taken as at least 86 μV/K and at most 500."]}, "run_times": {"this_property": ["r²SCAN single point (23 atoms, 30 k-points): 12 s on 4 vCPUs (AMD EPYC).", "r²SCAN single point (23 atoms, 140 k-points): 12 s on 16 vCPUs (AMD EPYC).", "r²SCAN single point with band energies, 2 runs (23 atoms, 30 k-points): 9 s (bands at 76 k-points) and 11 s (bands at 155 k-points) on 16 vCPUs (AMD EPYC).", "r²SCAN+SOC single point with band energies, 2 runs (23 atoms, 30 k-points): 37 s (bands at 71 k-points) and 76 s (bands at 220 k-points) on 16 vCPUs (Intel Xeon).", "r²SCAN+SOC single point with band energies, 6 runs (23 atoms, 30 k-points): from 2.4 min (bands at 235 k-points) to 11 min (bands at 236 k-points) on 16 vCPUs (Intel Xeon), summing to 32 min.", "BoltzTraP2, band interpolation and Boltzmann transport, 3 runs (23 atoms, 13 bands): from 21 s (831 irreducible k-points) to 51 s (1,659 irreducible k-points) on 4 vCPUs, summing to 1.9 min.", "BoltzTraP2, band interpolation and search for valleys (23 atoms, 13 bands, 251 irreducible k-points): 2 s on 4 vCPUs (Intel Xeon).", "Together these used 9.4 vCPU-hours."]}}